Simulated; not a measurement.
{"formula": "Sb2Te2Se", "space_group": "R-3m", "property": "vacancy", "of": {"defect": "Te vacancy", "charge": 0}, "method": {"name": "r²SCAN+rVV10 supercell, relaxed in a fixed cell", "program": "dft", "known_error": "In 25 pure metals the vacancy's energy was 0.3 eV from the measured one on average and up to 1.1 eV off, and five vacancies other than O's in compounds with a gap were 0.2 to 1.1 eV too low; no alloy or metallic compound was checked, and of magnetic compounds only two oxides, whose O vacancies were 0.3 and 0.9 eV too high."}, "notes": ["It is in a supercell of 60 atoms that repeats every 12.6 Å.", "In the compound the chemical potential of Te is at most its element's, and wherever it is lower, the vacancy costs less by as much.", "Only the neutral defect was calculated, though in a crystal with a gap a charged one may cost less.", "The values leave out spin–orbit coupling.", "The remaining notes are on the crystal's structure and ground state.", "The ground state's two gaps alone don't show whether spin–orbit coupling has inverted the bands.", "Without spin–orbit coupling, a narrow gap in r²SCAN+rVV10 of a compound of Sb, Te, Hg or Tl can be too wide as well as too narrow.", "With spin–orbit coupling a gap in r²SCAN+rVV10 is usually too narrow, unless the bands are inverted, so it needn't be nearer the real one than the gap without."], "caution": "The crystal's structure or ground state is in some doubt; see the notes after the results.", "structure": {"cell": {"a": 4.199, "c": 30.499}, "sites": [["Sb", "6c", 0, 0, 0.3919], ["Te", "6c", 0, 0, 0.218], ["Se", "3a", 0, 0, 0]], "relaxed_in": "r²SCAN+rVV10", "starting_structure": "a measured one from the Crystallography Open Database"}, "values": {"formation_energy_with_its_atom_put_in_its_element_eV": 1.66, "the_same_with_no_atom_moved_eV": 1.89, "element_as": "trigonal Te (space group P3_121)", "change_of_net_moment_muB": 0.0}, "ground_state": {"method": "r²SCAN+rVV10", "program": "dft", "energy_above_hull_meV_per_atom": 0, "magnetic_order": "none"}, "notes_on_the_results": {"notes": ["Relaxing moves the nearest atoms: 3 Sb by between 0.34 Å inwards and 0.15 Å outwards. The only distance that shortens by 0.4 Å or more, to under 3.6 Å, is Sb–Sb, from 4.20 to 3.43 Å.", "The crystal's gap in r²SCAN+rVV10 is 0.19 eV, and the vacancy leaves no level deep in it, and no free electrons or holes. Its filled levels lie in the valence band or near it, so any electrons that it frees lie that low, which doesn't rule out a deep donor.", "A learned potential (PET-OMat) gave DFT its first guess, and found no other low minimum by pushing the atoms around this vacancy. From the undistorted crystal, DFT reached the same energy.", "The remaining notes are on the crystal's structure and ground state.", "Learned potentials relaxed some other structures of this formula and put them higher, and DFT didn't calculate them, so one may still be lower."]}, "run_times": {"this_property": ["The learned potential PET-OMat, relaxations of a supercell with a vacancy (59 atoms, 1 defect position): 46 s on 16 vCPUs (AMD EPYC).", "r²SCAN+rVV10 relaxation in a fixed cell, 3 runs (8 k-points): from 79 s (60 atoms, 6 steps) to 2.4 min (59 atoms, 11 steps) on 16 vCPUs (AMD EPYC), summing to 5.6 min.", "r²SCAN+rVV10 single point, 6 runs (59 atoms): from 66 s (8 k-points) to 86 s (3×3×3 k-mesh) on 16 vCPUs, summing to 7.7 min.", "r²SCAN+rVV10 single point, 2 runs (5 atoms): 7 s (96 k-points) and 14 s (324 k-points) on 4 vCPUs (AMD EPYC).", "Together these used 3.8 vCPU-hours.", "Its runs, timed or not, include those on the perfect crystal, but not any shared ones behind its element's energy."]}}